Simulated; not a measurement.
{"formula": "RbIn3Cr2O8(OH)6", "space_group": "R-3m", "property": "lattice thermal conductivity", "of": {"temperature_K": 300}, "method": {"name": "the phonons' Boltzmann equation with three-phonon, four-phonon and isotope scattering, and wave-like tunnelling between branches, on forces from r²SCAN", "program": "The DFT code, phono3py 4.13 and FourPhonon 1.3, with our own scripts for the force constants", "known_error": "In our tests near 300 K, some in PBEsol, crystals that were too anharmonic for this method or had imaginary modes came out at 0.3 to 4 times the measured value."}, "notes": ["The crystal is taken as perfectly ordered, and any mixing of its elements on one kind of site, as in a solid solution, would usually lower the conductivity, and greatly if their masses differ widely.", "An element's sites are numbered in the order in which the structure lists them.", "Wavevectors q are in the reciprocal axes of the conventional cell.", "The remaining notes are on the crystal's structure and ground state.", "In a chromate or an alkali metal's vanadate, the gap in r²SCAN can be too wide, as four were by 15 to 23% in our tests."], "caution": "Some of these results are doubtful; see the notes after them.", "structure": {"cell": {"a": 7.836, "c": 18.055}, "sites": [["Rb", "3a", 0, 0, 0], ["In", "9d", 0.5, 0, 0.5], ["Cr", "6c", 0, 0, 0.3142], ["O", "6c", 0, 0, 0.4041], ["O", "18h", 0.1137, 0.8863, 0.7181], ["O", "18h", 0.128, 0.872, 0.1349], ["H", "18h", 0.1385, 0.8615, 0.5512]], "relaxed_in": "r²SCAN", "starting_structure": "a calculated one from the Materials Cloud three-dimensional crystals database, as copied in the data set Massive Atomic Diversity"}, "values": {"conductivity_W_per_m_K": null}, "ground_state": {"method": "r²SCAN", "program": "dft", "energy_above_hull_meV_per_atom": 1, "magnetic_order": "none"}, "notes_on_the_results": {"notes": ["The conductivity isn't settled, since the calculation gives its phonons a mean width of 10.1% of their frequencies, which is too wide for the method, whose limit is 8%. That width may be the method's error, since the crystal has stiff bonds, with phonons up to 3632 cm⁻¹, and where such bonds swing, as in a molecular ion, this method can overstate four-phonon scattering. Without four-phonon scattering, whose calculated rates are unsure once they are so high, the mean width would be 2.9%. The fitted force constants give no imaginary phonon.", "The solution itself came to 1.56 W/(m K), as a mean over directions. That and the figures below may be far off, and count as no values. In our tests, crystals that were too anharmonic mostly came out at 0.4 to 0.9 times their measured conductivities, but CuI at 4 times. The force constants were fitted to the forces in 54 randomly displaced supercells, with Born charges found by perturbation theory with r²SCAN.", "By direction, the solution came to 1.77 W/(m K) in the plane of a and b, and 1.14 along c.", "The heat capacity is 2.20 MJ/(m³ K). In displacements as large as classical thermal motion's, the cubic forces are 18% of the harmonic ones. The strongest bonds set that figure, which says little of a loosely held atom. Over all the modes, most of which carry little heat, the phonons' widths are on average 10.1% of their frequencies, and would be 2.9% without four-phonon scattering. Four-phonon collisions make 23% of the scattering of those that carry the heat.", "Half of the heat is carried by phonons below 48 cm⁻¹, and nine tenths below 131, in a spectrum that reaches 3632 and whose widest gap runs from 1042 to 3602. Half is carried by free paths of over 20 nm, in modes that hold 0.64% of the heat capacity. Half is carried by phonons that are faster than 2.1 km/s, and half by those that live longer than 5.8 ps. These medians follow whichever modes still carry the heat, so more scattering can raise them.", "By frequency, in steps of 50 cm⁻¹ from zero, the shares of the heat are 57, 31, 3, 3, 1, 0 and 1%, with 4% above 350. By branch, counted from the lowest at each wavevector, the first 6 carry 20, 27, 30, 2, 2 and 2%, and the other 72 together 18%.", "These are the 8 modes with the largest shares of the heat on this mesh of 225 wavevectors, each with its number of equivalent wavevectors, its frequency, speed and lifetime, and their joint share: branch 2 at q = (1/5, 0, 0), ×6, 27 cm⁻¹, 2.2 km/s, 25 ps, 8.1%; branch 3 at q = (1/5, 0, 0), ×6, 48 cm⁻¹, 4.3 km/s, 5.9 ps, 7.0%; branch 2 at q = (1/5, 0, 1/3), ×6, 30 cm⁻¹, 2.0 km/s, 26 ps, 5.4%; branch 3 at q = (0, 0, 1/3), ×2, 21 cm⁻¹, 3.3 km/s, 33 ps, 4.5%; branch 3 at q = (1/5, 0, 1/3), ×6, 51 cm⁻¹, 4.0 km/s, 5.3 ps, 4.4%; branch 1 at q = (1/5, 0, 0), ×6, 22 cm⁻¹, 2.2 km/s, 12 ps, 4.1%; branch 3 at q = (0, 1/5, 1/3), ×6, 51 cm⁻¹, 3.9 km/s, 5.0 ps, 3.9%; branch 1 at q = (0, 1/5, 1/3), ×6, 27 cm⁻¹, 2.1 km/s, 15 ps, 3.2%. The modes nearest Γ also stand for the longer waves that the mesh misses, so their shares, and those of the lowest frequencies, depend on the mesh. The four-phonon rates are sampled at random, so the lifetime and share of a mode that is scattered mostly that way can be far off.", "It would be 26% higher without four-phonon scattering, the same with one isotope of each element, and the same by relaxation times, which treat every collision as resisting the flow. Tunnelling between modes gives 29% of it, or 0.45 W/(m K), which is left out of the shares of the heat above. Our own correction for the longest sound waves, which phono3py's mesh samples poorly, gives 13% of the conductivity. In grains of 100 nm, whose walls scatter every phonon, it is 1.33 W/(m K), or 85% as much. That includes 0.45 W/(m K) of tunnelling, which was calculated again with the walls' scattering added to the modes' widths. Of the heat in those grains, tunnelling aside, half is carried below 50 cm⁻¹ and nine tenths below 156, and the lowest three branches carry 71%. With tunnelling, the conductivity within such a grain is 1.54 W/(m K) along a, 1.54 along b and 0.93 along c. Tunnelling isn't calculated again for the mean values without four-phonon scattering and with one isotope of each element, but is held at 0.45 W/(m K).", "By the fitted force constants, the lowest optical mode at Γ is 61 cm⁻¹, with 58% of its kinetic energy on Rb, 27% on In and 12% on O; and the lowest mode of the waves that double the cell, at q = (1/2, 0, 1/2), is 39 cm⁻¹, moving the atoms mostly perpendicular to c, with 40% of its kinetic energy on In, 31% on Rb and 25% on O (13% on O2 and 12% on O3). Under 40 cm⁻¹ the fit can be off by tens of cm⁻¹, and can hide a weak instability. A mode can be low because its atoms are heavy, so these shares needn't show which atom is held most loosely.", "At 300 K its phonons are strongly damped. Heat then also shifts their frequencies, which is left out, and can change the value by a third or more. The widths and the four-phonon share may be too high, and the conductivity too low, since the crystal has stiff bonds, with phonons up to 3632 cm⁻¹, and where such bonds swing, as in a molecular ion, this method can overstate four-phonon scattering. Hydrogen's zero-point motion is large, and its effect on the force constants is left out. In our test, r²SCAN gave LiH 1.5 times its measured conductivity, and NaH 3 times a pressed pellet's.", "A separate calculation of its harmonic spectrum, by frozen waves, found no imaginary mode at its own wavevectors."]}, "run_times": {"this_property": ["Drawing of randomly displaced supercells: 2 s on 4 vCPUs (AMD EPYC).", "r²SCAN single point, 58 runs: from 4 s (104 atoms, 2 k-points) to 24 s (130 atoms, 6 k-points) on 16 vCPUs (AMD EPYC), summing to 11 min.", "r²SCAN DFPT permittivity and Born charges with their ground state (26 atoms, 4×4×4 k-mesh, further k-points of its own for the field's response): 15 s on 16 vCPUs (AMD EPYC).", "phono3py and FourPhonon, phonon Boltzmann transport with three-phonon scattering and randomly sampled four-phonon processes, after a fit of force constants to given forces (26 atoms, 225 three-phonon q-points): 4.4 min on 16 vCPUs (AMD EPYC).", "Together these used 4.2 vCPU-hours."]}}